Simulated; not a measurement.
{"material": "amorphous SiO₂/largely crystalline HfO₂ with an oxide layer of 75% P and 25% Dy", "family": "dipole layers between amorphous silica and largely crystalline hafnia", "design": {"dopant": "Dy", "codopant": "P", "share": 75}, "added_cations_1e14_per_cm2": {"Dy": 1.81, "P": 5.44}, "method": "Learned potentials made this structure. NEP89 quenched the two films, and PET-MAD relaxed them, and then, with every mass set to 25 u, melted the middle of the stack at 5000 K, held it at 3200 K for 4.5 ps, cooled it to 1400 K in 9 ps and then to 100 K, and relaxed it. r²SCAN in our DFT code at 500 eV (PAW, Γ point, dipole correction) then relaxed it for up to 12 steps, towards 0.12 eV/Å. Atoms tagged 0 stayed where the potentials put them, and those tagged 2 moved as one body. The undoped stacks' and crystalline oxides' values were calculated beforehand in our DFT code, with the same PAW files. A threshold shift is the vacuum step of a blank, which is the same stack with a layer of HfO₂, less this stack's. The learned potential is poor for open 4f shells, so it melted Y in place of Dy, and only the DFT relaxation tells the two apart. There Dy is trivalent, with its 4f electrons held in the core, so their levels are left out of the gap. In trials with P alone, no chain of bonds joined the silica to the hafnia in 3 of 16 cells. The shift of such a cell is that of two separate faces with the oxide between them, and not of a bonded gate stack.", "check_against_measurements": "This method missed its check: for six elements, differences between mean shifts were 0.32 V off, where 0.25 was allowed and predicting no change gives 0.44. That supports a large change's direction, and not its size. The other quantities are unchecked. Measured with Dy alone, in other stacks: about −0.25 V from a 1 nm cap, of which an unknown share reached the interface (Van Elshocht et al., Journal of Vacuum Science and Technology B 27, 209, 2009). No measured shift was compared for P.", "limits": "There is no silicon channel, gate metal or fixed charge, and the layer was put at the interface by hand. The potentials have no explicit long-range electrostatics. PET-MAD's energies favour large dipoles more than r²SCAN's do, so it probably exaggerates differences between layers. The slab's free faces can set its gap. The melt's height is fixed by an assumed volume for each oxide, which the added thickness mostly repeats.", "note": "This is one small glass. Its step scatters from glass to glass by 0.6 to 1.2 V, depending on the layer, so only the mean of many is a prediction. A state's shares are as our DFT code divides it among the atoms, and another division would give other shares.", "caution": "Some of these results are doubtful; see the notes after them.", "zero_of_the_shifts": "The blank only adds HfO₂ to HfO₂, which should shift nothing, yet its vacuum step lies 0.26 ± 0.05 V from that of the stack with no layer, for an unknown cause. So the zero of these shifts is unsure by about that much, and those from the blank were mostly more negative than the measured ones.", "threshold_shift_of_all_cells_V": {"mean": -0.463, "standard_error": 0.103, "cells": 126, "mean_from_the_stack_with_no_layer": -0.189}, "r2SCAN": {"vacuum_step_hafnia_less_silica_eV": -0.816, "slab_gap_eV": 3.811, "highest_filled_state_shares": {"Si": 0.0, "O": 0.96, "Hf": 0.04, "P": 0.0, "Dy": 0.0}, "lowest_empty_state_shares": {"Si": 0.0, "O": 0.4, "Hf": 0.6, "P": 0.0, "Dy": 0.0}, "threshold_shift_V": -0.811, "largest_force_left_eV_per_angstrom": 0.884, "dopants": {"Dy": {"effective_coordination_number": 5.51, "oxygen_bond_angstrom": 2.272, "share_of_its_oxygens_on_Si": 0.36, "share_of_its_oxygens_on_Hf": 0.27}, "P": {"effective_coordination_number": 3.92, "oxygen_bond_angstrom": 1.536, "share_of_its_oxygens_on_Si": 0.09, "share_of_its_oxygens_on_Hf": 0.65}}, "Si_O_Si_bridges": 45, "oxygens_on_one_Si": 6, "O_O_bonds": 0}, "structure_from_the_learned_potentials": {"cell_angstrom": [10.5, 10.5, 30.0], "elements": "Si Si O O Si O O Si O Si Si Si O O O O Si Si O O O O Si O O O O O Si O Si O O O O O Si O Si O Si O O O O O O O O O Si O Si Si Si Si O Si O O O O O Si Si O O O O O O Si O O O O O O Hf O O O O O Hf O O Hf O Hf O O Hf O O O Hf Hf O Hf Hf O O Hf O O O O Hf Hf O Hf Hf Hf O O O O Hf O O O O O O O Hf O Hf Hf O O Hf O O O O Hf Hf Hf O Hf O O P O O P Dy O P O O Dy O O P O O O O O P O O P O O O O", "tags": "10011110111001011101001010100101101010011100011111101000111000010011101011221221211222222111112112122221121222212121111222111111212221212121112211111111111111111111111111", "positions_angstrom": [[6.954, 5.488, 13.169], [10.06, 7.42, 6.291], [2.42, 7.739, 7.429], [3.736, 8.286, 9.823], [1.968, 0.363, 12.029], [0.681, 3.5, 9.454], [6.236, 5.682, 9.835], [6.4, 3.985, 6.837], [5.761, 0.203, 10.842], [3.017, 2.805, 12.836], [8.487, 2.366, 11.478], [7.18, 6.887, 5.985], [9.618, 8.591, 7.343], [4.178, 2.142, 11.919], [2.889, 2.609, 8.353], [0.659, 9.274, 9.728], [0.707, 3.768, 11.049], [7.585, 4.816, 9.543], [6.654, 5.325, 5.895], [0.252, 5.278, 11.361], [2.307, 5.9, 5.634], [6.117, 7.909, 5.254], [5.072, 5.107, 10.795], [0.992, 3.598, 6.828], [4.362, 3.947, 9.933], [8.722, 7.001, 5.425], [9.716, 7.708, 11.474], [6.251, 1.048, 8.401], [8.091, 9.01, 7.708], [5.855, 4.802, 12.174], [3.432, 8.661, 8.28], [1.814, 0.94, 10.524], [3.432, 10.212, 12.04], [0.709, 1.144, 8.275], [7.818, 3.598, 10.617], [4.889, 4.062, 7.407], [9.384, 6.112, 11.315], [2.571, 5.163, 8.108], [4.986, 8.916, 5.879], [1.802, 7.663, 11.487], [1.497, 0.076, 9.179], [0.7, 9.865, 12.285], [0.806, 8.001, 5.387], [0.138, 6.085, 7.052], [6.625, 2.439, 6.256], [5.312, 8.261, 14.758], [8.18, 1.136, 10.453], [2.909, 7.904, 14.803], [10.128, 2.685, 11.688], [8.769, 5.882, 9.828], [3.37, 7.559, 11.209], [2.778, 10.134, 8.272], [0.525, 8.612, 11.222], [1.266, 2.675, 8.162], [3.678, 4.028, 8.474], [6.469, 0.862, 6.776], [3.809, 6.047, 11.05], [4.808, 0.639, 12.094], [10.432, 5.974, 19.81], [7.447, 4.266, 8.036], [7.717, 10.283, 6.72], [4.834, 8.659, 7.485], [3.55, 8.438, 5.192], [6.943, 0.358, 9.733], [1.484, 5.181, 6.882], [7.299, 7.582, 7.47], [2.11, 3.701, 11.841], [7.674, 9.486, 9.206], [8.179, 1.989, 13.018], [5.354, 0.035, 5.852], [4.361, 5.986, 14.004], [2.321, 7.546, 5.814], [9.267, 5.022, 16.243], [7.916, 6.058, 18.604], [3.638, 4.373, 24.756], [6.083, 7.868, 24.804], [7.66, 0.742, 21.126], [6.403, 6.116, 22.992], [7.52, 0.868, 23.272], [10.029, 0.644, 20.382], [3.682, 6.113, 22.796], [4.973, 2.118, 19.129], [2.843, 7.847, 21.008], [8.937, 9.615, 22.795], [7.52, 4.367, 23.278], [8.891, 7.868, 24.753], [3.637, 0.869, 24.747], [2.272, 7.865, 23.274], [6.078, 0.863, 24.797], [1.206, 1.165, 19.498], [2.225, 4.708, 21.066], [3.918, 3.458, 17.165], [8.901, 9.497, 20.764], [6.86, 7.176, 13.218], [8.885, 0.87, 24.748], [4.149, 5.933, 16.544], [4.792, 4.363, 15.464], [10.185, 6.116, 24.381], [0.046, 8.354, 21.161], [2.272, 4.367, 23.278], [4.936, 9.614, 24.376], [6.402, 2.618, 22.99], [1.157, 9.616, 22.994], [2.716, 7.166, 16.734], [2.456, 0.886, 21.129], [6.082, 4.363, 24.808], [4.366, 4.572, 19.387], [8.93, 2.621, 22.796], [4.934, 6.114, 24.384], [2.268, 0.868, 23.276], [3.681, 2.624, 22.797], [8.546, 6.115, 20.488], [7.523, 7.865, 23.278], [3.505, 9.773, 20.682], [1.152, 6.115, 22.987], [1.976, 9.691, 19.393], [3.584, 3.408, 14.191], [7.671, 7.84, 21.136], [8.654, 2.409, 20.513], [8.889, 4.373, 24.754], [3.684, 9.613, 22.791], [1.151, 2.616, 22.986], [9.198, 9.333, 16.672], [2.304, 6.42, 18.855], [2.534, 2.828, 19.066], [0.461, 3.748, 14.896], [0.857, 7.949, 19.474], [7.499, 9.423, 14.295], [10.184, 9.615, 24.383], [1.143, 4.452, 19.28], [0.833, 7.864, 24.804], [0.828, 0.868, 24.805], [4.934, 2.616, 24.383], [0.108, 2.988, 20.047], [0.832, 4.364, 24.804], [8.171, 2.778, 18.646], [3.641, 7.867, 24.746], [3.562, 5.942, 20.583], [10.182, 2.616, 24.381], [7.988, 3.455, 16.831], [0.39, 0.487, 17.748], [8.141, 7.701, 17.512], [6.408, 9.614, 22.984], [8.931, 6.118, 22.795], [6.878, 8.088, 14.468], [4.178, 8.0, 12.58], [6.454, 8.434, 18.128], [4.137, 7.459, 14.029], [6.712, 0.938, 15.122], [5.654, 10.442, 16.895], [4.071, 3.171, 18.652], [4.961, 9.872, 19.35], [6.214, 2.959, 16.155], [10.178, 1.801, 14.195], [1.898, 1.553, 13.157], [4.012, 8.58, 17.488], [5.249, 9.394, 17.894], [6.703, 4.841, 14.603], [8.446, 5.479, 12.492], [5.438, 0.583, 13.534], [7.917, 4.316, 21.084], [0.659, 3.976, 17.399], [0.148, 9.865, 16.692], [8.694, 1.986, 15.79], [9.368, 8.394, 19.02], [0.278, 4.696, 16.074], [1.127, 5.97, 16.027], [7.451, 7.313, 15.645], [1.015, 8.606, 17.176], [0.477, 10.461, 15.335]]}, "structure_after_r2SCAN": {"cell_angstrom": [10.5, 10.5, 30.0], "elements": "Si Si O O Si O O Si O Si Si Si O O O O Si Si O O O O Si O O O O O Si O Si O O O O O Si O Si O Si O O O O O O O O O Si O Si Si Si Si O Si O O O O O Si Si O O O O O O Si O O O O O O Hf O O O O O Hf O O Hf O Hf O O Hf O O O Hf Hf O Hf Hf O O Hf O O O O Hf Hf O Hf Hf Hf O O O O Hf O O O O O O O Hf O Hf Hf O O Hf O O O O Hf Hf Hf O Hf O O P O O P Dy O P O O Dy O O P O O O O O P O O P O O O O", "tags": "10011110111001011101001010100101101010011100011111101000111000010011101011221221211222222111112112122221121222212121111222111111212221212121112211111111111111111111111111", "positions_angstrom": [[6.939, 5.594, 13.138], [10.06, 7.42, 6.291], [2.42, 7.739, 7.429], [3.749, 8.24, 9.786], [1.945, 0.387, 12.04], [0.632, 3.53, 9.397], [6.183, 5.719, 9.835], [6.4, 3.985, 6.837], [5.749, 0.266, 10.856], [2.941, 2.865, 12.765], [8.415, 2.419, 11.402], [7.18, 6.887, 5.985], [9.618, 8.591, 7.343], [4.14, 2.227, 11.893], [2.889, 2.609, 8.353], [0.662, 9.271, 9.719], [0.652, 3.823, 10.976], [7.538, 4.874, 9.521], [6.654, 5.325, 5.895], [0.213, 5.33, 11.283], [2.307, 5.9, 5.634], [6.117, 7.909, 5.254], [5.056, 5.09, 10.807], [0.992, 3.598, 6.828], [4.388, 3.924, 9.919], [8.722, 7.001, 5.425], [9.706, 7.742, 11.477], [6.251, 1.048, 8.401], [8.091, 9.01, 7.708], [5.85, 4.807, 12.198], [3.432, 8.661, 8.28], [1.802, 0.944, 10.521], [3.423, 10.282, 12.07], [0.709, 1.144, 8.275], [7.748, 3.65, 10.575], [4.889, 4.062, 7.407], [9.347, 6.161, 11.306], [2.571, 5.163, 8.108], [4.986, 8.916, 5.879], [1.806, 7.652, 11.459], [1.495, 0.077, 9.181], [0.72, 9.852, 12.276], [0.806, 8.001, 5.387], [0.138, 6.085, 7.052], [6.625, 2.439, 6.256], [5.405, 8.397, 14.55], [8.17, 1.171, 10.398], [2.945, 8.162, 14.498], [10.058, 2.756, 11.615], [8.704, 5.949, 9.825], [3.361, 7.513, 11.149], [2.778, 10.134, 8.272], [0.534, 8.617, 11.22], [1.266, 2.675, 8.162], [3.678, 4.028, 8.474], [6.469, 0.862, 6.776], [3.754, 5.982, 11.053], [4.782, 0.727, 12.098], [10.137, 6.656, 19.44], [7.447, 4.266, 8.036], [7.717, 10.283, 6.72], [4.834, 8.659, 7.485], [3.55, 8.438, 5.192], [6.925, 0.358, 9.736], [1.484, 5.181, 6.882], [7.299, 7.582, 7.47], [2.057, 3.737, 11.736], [7.654, 9.486, 9.204], [8.078, 2.115, 12.939], [5.354, 0.035, 5.852], [4.364, 6.139, 13.911], [2.321, 7.546, 5.814], [9.149, 5.396, 15.888], [7.687, 6.585, 18.252], [3.212, 5.061, 24.356], [5.657, 8.555, 24.403], [7.245, 1.421, 20.722], [5.977, 6.803, 22.591], [7.094, 1.555, 22.871], [9.591, 1.328, 19.968], [3.256, 6.8, 22.395], [4.297, 2.337, 19.329], [2.464, 8.538, 20.599], [8.51, 10.303, 22.394], [7.094, 5.054, 22.877], [8.464, 8.555, 24.352], [3.21, 1.556, 24.346], [1.845, 8.552, 22.873], [5.652, 1.55, 24.396], [0.784, 1.785, 19.118], [1.835, 5.402, 20.701], [4.004, 3.705, 17.207], [8.48, 10.179, 20.37], [6.836, 7.26, 12.928], [8.458, 1.557, 24.348], [3.765, 6.143, 16.361], [4.579, 4.51, 15.372], [9.758, 6.803, 23.98], [-0.346, 9.049, 20.76], [1.845, 5.054, 22.877], [4.51, 10.301, 23.975], [5.976, 3.305, 22.589], [0.73, 10.304, 22.593], [2.46, 7.482, 16.406], [1.937, 1.505, 20.768], [5.656, 5.05, 24.407], [4.082, 4.948, 19.368], [8.504, 3.308, 22.395], [4.507, 6.802, 23.983], [1.842, 1.555, 22.875], [3.255, 3.311, 22.396], [8.253, 6.807, 20.154], [7.097, 8.553, 22.876], [3.179, 10.518, 20.264], [0.726, 6.802, 22.586], [1.68, 10.365, 18.951], [3.404, 3.564, 14.117], [7.257, 8.497, 20.741], [8.229, 3.099, 20.098], [8.462, 5.061, 24.353], [3.258, 10.301, 22.39], [0.725, 3.304, 22.586], [8.631, 10.108, 16.362], [2.029, 7.005, 18.505], [2.147, 3.431, 18.794], [0.388, 4.188, 14.533], [0.543, 8.607, 19.116], [7.471, 9.626, 13.71], [9.757, 10.302, 23.982], [0.798, 5.094, 18.934], [0.407, 8.551, 24.403], [0.401, 1.555, 24.404], [4.507, 3.303, 23.982], [-0.339, 3.668, 19.576], [0.405, 5.051, 24.403], [7.7, 3.428, 18.241], [3.214, 8.554, 24.345], [3.233, 6.586, 20.251], [9.756, 3.304, 23.98], [7.703, 3.95, 16.349], [-0.001, 1.062, 17.364], [7.831, 8.22, 17.202], [5.981, 10.302, 22.583], [8.504, 6.805, 22.394], [6.951, 8.296, 14.08], [4.292, 8.054, 12.378], [5.968, 8.58, 17.607], [4.198, 7.625, 13.86], [6.841, 1.084, 14.968], [5.482, 10.784, 16.618], [3.737, 3.545, 18.691], [4.664, 10.112, 18.974], [6.009, 3.075, 15.728], [10.106, 2.207, 14.001], [1.839, 1.628, 13.108], [3.6, 9.079, 17.004], [4.904, 9.713, 17.495], [6.669, 5.152, 14.665], [8.448, 5.487, 12.503], [5.358, 0.724, 13.551], [7.543, 5.017, 20.694], [0.718, 4.632, 16.986], [-0.33, 10.394, 16.396], [8.636, 2.476, 15.566], [8.93, 9.024, 18.686], [0.152, 5.19, 15.655], [0.869, 6.532, 15.465], [7.672, 7.659, 15.256], [0.384, 9.077, 16.935], [0.129, 10.796, 15.007]]}, "notes_on_the_results": {"known_limit": "Where our DFT code holds a lanthanide's 4f shell in the core, it uses pslibrary's PAW files with an added f projector. That projector was set by agreement with VASP, so a repeat in VASP isn't wholly independent. "}, "run_times": ["melt and quench of 2 cells with the learned potential PET-MAD, 64 runs (170 atoms): 3,767 to 6,128 s each on 4 vCPUs (AMD EPYC).", "r²SCAN relaxation in our DFT code, 128 runs (170 atoms): 126 to 942 s each on 16 vCPUs (AMD EPYC, Intel Xeon).", "HSE06 single point in our DFT code, 4 runs (170 atoms): 458 to 932 s each on 16 vCPUs (AMD EPYC, Intel Xeon)."]}